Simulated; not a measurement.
{"material": "R-3m YOF(0001) on Fm-3m Ir(100)", "what": "A dielectric film's permittivity, and the inverse capacitance of its ideal interface, calculated in r²SCAN+rVV10", "check_against_measurements": "The interface capacitance from this method failed its check against measurements, so it is only an ideal, abrupt interface's and shouldn't be taken for a real device's. On six measured capacitors it did worse than guessing, being about 60 m²/F too low for two of amorphous Al₂O₃, for which sapphire stood in, and from 7 too low to 9 too high for the others. The permittivities were far better than guessing, but also missed the bars that were set beforehand: the static one through a few crystals with soft modes, and the electronic one narrowly.", "cell": {"method": "Both lattices are from r²SCAN+rVV10 in VASP, and the electrode is strained to fit the film. This is the pair's smallest fit, whose faces needn't be those that would grow. The learned potential PET-MAD, with D3's dispersion, relaxed 32 placings and chose the endings and how the two lie. r²SCAN+rVV10 in our DFT code then relaxed the stack to 0.01 eV/Å, within any symmetry that it nearly had, and with the electrode's last 3 Å held where that potential left it. The DFT runs have no spin. It wasn't searched for unstable modes, and nothing tests whether the two would react.", "film": {"bulk_lattice_lengths_A": [3.786, 3.786, 18.832], "atoms": 72, "thickness_between_outer_atoms_A": 23.8, "plane_at_the_interface_before_relaxing": "3 F"}, "electrode": {"bulk_lattice_lengths_A": [3.833, 3.833, 3.833], "atoms": 25, "thickness_between_outer_atoms_A": 7.5, "plane_at_the_interface_before_relaxing": "5 Ir", "strain_in_the_plane": "+2.7% and −1.2%"}, "shortest_distance_across": "2.36 Å, from the electrode's Ir to the film's F"}, "definitions": "The permittivity is along the film's normal. For a film of thickness t, 1/C per area is t/(ε ε₀) plus this one interface's inverse capacitance, and a capacitor's other interface adds its own. t counts from where the film would begin if all its atoms had the density of its middle, and each Å by which that plane is moved into the film adds 11.29/ε m²/F. A negative value only means that the film acts thinner than t. The added oxide thickness is the same quantity in Å of SiO₂. The electrode's imperfect screening is included. A small part of that, the Fermi level's rise within its bands, was worked out from its levels outside the program. Here t counts from 1.64 Å above the electrode's highest atom. Our DFT code's own output counts t from the input's dielectric_boundary, midway between the two sides, and lacks that small part, so it prints another value.", "with_relaxed_ions": {"method": "r²SCAN+rVV10, on 7×3 k-points with 0.15 eV of Gaussian smearing. A charged sheet over the film draws in 3×10¹² electrons per cm², and the values come from a straight line through the potential's change in the film. The ions relax in its field, at 0 K, with the film free along its normal and in shear but clamped in its plane. Constant forces cancel those that the first relaxation left.", "program": "Our DFT code (PAW, 500 eV)", "known_error": "The permittivity was a median of 4% from measurements at room temperature, on 39 crystals, but four of the five measured above 30 came out 18 to 110% too high. The inverse capacitance failed its check, and in trials on about 40 stacks a thicker film, a tighter relaxation or an electrode's finer k-mesh moved it by up to 0.8 m²/F, but for one that then fell into another structure.", "warnings": ["Some of these results are doubtful; see the notes after them."], "errors_from_the_lines_bend_and_any_leak_alone": {"permittivity": 0.8, "inverse_capacitance_m2_per_F": 1.0}, "static_permittivity": 11.3, "inverse_interface_capacitance_m2_per_F": -0.3, "added_oxide_thickness_A": -0.1, "notes_on_the_results": {"warnings": ["The gate stack's results may be inaccurate because the permittivity varies by 7.4% near the middle of the film. Use a thicker film of one material."]}}, "with_frozen_ions": {"method": "r²SCAN+rVV10, on 7×3 k-points with 0.15 eV of Gaussian smearing. A charged sheet over the film draws in 3×10¹² electrons per cm², and the values come from a straight line through the potential's change in the film. The ions are frozen.", "program": "Our DFT code (PAW, 500 eV)", "known_error": "The permittivity was 5% too high on average, against 36 measured crystals. This inverse capacitance wasn't compared with measurements. A k-mesh twice as fine moved it by up to 0.3 m²/F on ten electrodes. VASP repeated it within 0.5 on five of the six stacks that had a value in both codes.", "warnings": ["Some of these results are doubtful; see the notes after them."], "why_null": "The inverse capacitance's own estimated error is 1.7 m²/F.", "errors_from_the_lines_bend_and_any_leak_alone": {"permittivity": 0.1, "inverse_capacitance_m2_per_F": 2.0}, "electronic_permittivity": 3.11, "inverse_interface_capacitance_m2_per_F": null, "added_oxide_thickness_A": null, "notes_on_the_results": {"warnings": ["The gate stack's results may be inaccurate because the permittivity varies by 3.5% near the middle of the film. Use a thicker film of one material."]}}, "bulk_crystal": {"method": "The dielectric response of the film's bulk crystal in r²SCAN+rVV10, along the film's normal, at 0 K and in a fixed cell", "program": "our DFT code", "known_error": "Against measurements, the electronic value was 5% too high on average (41 crystals). The static one was a median of 5% off (43), but up to 60% too high where a mode is soft, and over three times too high in rutile.", "pressure_at_this_lattice_GPa": 0.0, "static_permittivity": 11.3, "electronic_permittivity": 3.11}, "structure": {"about": "As relaxed above. The first 72 atoms are the film's.", "cell_in_the_plane_A": [[3.786, 0.0], [-1.893, 9.836]], "symbols": "F Y O O Y F F Y O O Y F F Y O O Y F F Y O O Y F F Y O O Y F F Y O O Y F F Y O O Y F F Y O O Y F F Y O O Y F F Y O O Y F F Y O O Y F F Y O O Y F Ir Ir Ir Ir Ir Ir Ir Ir Ir Ir Ir Ir Ir Ir Ir Ir Ir Ir Ir Ir Ir Ir Ir Ir Ir", "positions_A": "-0.01 2.20 39.60; 1.88 3.29 38.54; 1.88 1.11 37.98; 1.88 3.29 36.29; 1.88 1.11 35.73; -0.01 2.20 34.69; 1.88 1.11 33.32; -0.01 2.20 32.28; -0.01 0.01 31.72; -0.01 2.20 30.01; 1.88 3.29 29.45; 1.88 1.11 28.41; 1.88 3.29 27.05; 1.88 1.10 26.00; -0.01 2.20 25.44; 1.88 1.10 23.73; -0.01 2.20 23.17; -0.01 0.01 22.13; -0.01 2.19 20.76; 1.88 3.30 19.72; 1.88 1.11 19.13; 1.88 3.34 17.47; 1.88 1.12 16.89; -0.01 2.19 16.05; 1.88 5.48 39.60; -0.01 6.57 38.54; -0.01 4.38 37.98; -0.01 6.57 36.29; -0.01 4.38 35.73; 1.88 5.48 34.69; -0.01 4.38 33.32; 1.88 5.48 32.28; 1.88 3.29 31.72; 1.88 5.48 30.01; -0.01 6.57 29.45; -0.01 4.38 28.40; -0.01 6.57 27.05; -0.01 4.38 26.00; 1.88 5.48 25.45; -0.01 4.38 23.73; 1.88 5.48 23.18; 1.88 3.29 22.13; 1.88 5.47 20.78; -0.01 6.56 19.74; -0.01 4.38 19.17; -0.01 6.56 17.48; -0.01 4.37 16.90; 1.88 5.55 15.83; -0.01 8.76 39.60; -1.90 9.85 38.54; 1.88 7.66 37.98; -0.01 0.01 36.29; 1.88 7.66 35.73; -0.01 8.76 34.69; 1.88 7.66 33.32; -0.01 8.76 32.28; -0.01 6.57 31.72; -0.01 8.76 30.01; -1.90 9.85 29.45; 1.88 7.66 28.41; 1.88 9.85 27.05; 1.88 7.66 26.00; -0.01 8.76 25.44; 1.88 7.66 23.73; -0.01 8.76 23.17; -0.01 6.58 22.13; -0.01 8.77 20.76; 1.88 9.85 19.71; 1.88 7.65 19.18; 1.88 9.81 17.46; 1.88 7.65 16.94; -0.01 8.68 15.84; -0.01 0.20 6.00; 1.89 0.20 7.81; -0.01 0.20 9.74; 1.88 0.19 11.66; -0.01 0.23 13.44; -0.01 4.14 6.00; 1.89 4.14 7.81; -0.01 4.14 9.74; 1.89 4.15 11.66; -0.01 4.12 13.43; 1.89 2.17 6.00; -0.01 2.17 7.81; 1.89 2.17 9.74; -0.01 2.17 11.66; 1.89 2.17 13.44; -0.01 8.07 6.00; 1.89 8.07 7.81; -0.01 8.07 9.75; 1.88 8.06 11.70; -0.01 8.08 13.53; 1.89 6.11 6.00; -0.01 6.11 7.81; 1.89 6.11 9.75; -0.01 6.13 11.70; 1.89 6.10 13.53"}, "run_times": ["structure search with the learned potential PET-MAD and D3 (97 atoms): 138 s on 16 vCPUs (AMD EPYC).", "r²SCAN+rVV10 relaxation of the stack in our DFT code (97 atoms): 475 s on 16 vCPUs (AMD EPYC).", "r²SCAN+rVV10 gating of the stack with frozen ions in our DFT code (97 atoms): 622 s on 16 vCPUs (AMD EPYC).", "r²SCAN+rVV10 gating of the stack with relaxed ions in our DFT code (97 atoms): 1,681 s on 32 vCPUs (AMD EPYC).", "r²SCAN+rVV10 dielectric response of the bulk crystal in our DFT code (6 atoms): 47 s on 16 vCPUs (AMD EPYC)."]}